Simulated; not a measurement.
{"formula": "RbLi6SbO6", "space_group": "R-3m", "property": "orbital make-up of the electronic states", "method": {"name": "r²SCAN, with Löwdin's projections of the states", "program": "our DFT code", "known_error": "In our tests on 61 crystals, our DFT code and VASP agreed within 0.05 eV on a centre and 1 point on a share nine times in ten, but another choice of orbitals often changes a share by 10 to 60% of itself, and typically moves a centre by 0.1 eV, or by 0.3 for an early metal's d and 0.7 for a metal's p."}, "notes": ["Our DFT code projects the states on free atoms' orbitals, made orthogonal by Löwdin's method, and our own script averages over energy, so counts and shares are approximate.", "A shell's centre is the mean energy of the middle 80% of its filled states, over all its element's atoms, and its marks are the means around their 10% and 90% points. Its count includes its share of the bonds, so a formally empty shell has one too.", "What a shell has below the lowest energy that is counted, as in the 2s bands of N, O and F, is left out, so its count can be short.", "Energies are from the valence-band top, and states are counted down to −12 eV, or −17 for Rb 4p and Sb 5s. A shell may have gaps between its marks, so its centre is a mean and needn't be a level. Weight in a distant band can pull a mark far out, and the centre too.", "The shares of the highest filled and the lowest empty state are means over any states that are degenerate with them. Those within 0.3 eV can differ, since a flatter band nearby can outweigh that state.", "These states are calculated without spin–orbit coupling, which would split Rb 4p and Sb 5p.", "The remaining notes are on the crystal's structure and ground state.", "The gap in r²SCAN is typically 20 to 30% too narrow, by our tests."], "caution": "Some of these results are doubtful; see the notes after them.", "structure": {"cell": {"a": 8.273, "c": 7.205}, "sites": [["Rb", "3a", 0, 0, 0], ["Li", "18g", 0.343, 0, 0.5], ["Sb", "3b", 0, 0, 0.5], ["O", "18h", 0.1182, 0.8818, 0.6532]], "relaxed_in": "r²SCAN", "starting_structure": "a calculated one, made by putting other elements into a structure from the Materials Project or the Crystallography Open Database and relaxing it with the learned potential PET-OMat"}, "values": {"filled_shells": {"Rb 4p": {"electrons_per_atom": 5.9, "centre_eV": -9.85, "lower_mark_eV": -10.0, "upper_mark_eV": -9.6}, "Sb 5s": {"electrons_per_atom": 0.7, "centre_eV": -7.07, "lower_mark_eV": -7.2, "upper_mark_eV": -7.0}, "Sb 5p": {"electrons_per_atom": 1.1, "centre_eV": -3.85, "lower_mark_eV": -4.2, "upper_mark_eV": -3.4}, "O 2p": {"electrons_per_atom": 5.3, "centre_eV": -1.61, "lower_mark_eV": -4.0, "upper_mark_eV": -0.5}}, "shares_within_0.3_eV_of_the_valence_band_top_percent": {"O 2p": 98, "the rest": 2}, "shares_within_0.3_eV_of_the_conduction_band_bottom_percent": {"O 2p": 28, "Sb 5s": 22, "the rest": 50}, "shares_of_the_highest_filled_state_percent": {"O 2p": 99, "the rest": 1}, "shares_of_the_lowest_empty_state_percent": {"O 2p": 25, "Sb 5s": 21, "the rest": 54}}, "ground_state": {"method": "r²SCAN", "program": "our DFT code", "energy_above_hull_meV_per_atom": 0, "magnetic_order": "none"}, "notes_on_the_results": {"notes": ["The highest energy at which Rb 4p holds most of the states is −9.65 eV, and the next band begins 2.20 eV above that.", "The rest of the states lies in shells that aren't named, such as most elements' outer s, or in no orbital, as between the atoms. At the conduction-band bottom it is so large that the named shells are a poor description. Most metals' empty p shells aren't projected on, so their neighbours' counts and shares take in part of that weight."]}, "run_times": {"this_property": ["Our DFT code, r²SCAN single point with density of states (14 atoms, 5×5×5 k-mesh, 11×11×11 k-mesh for the density of states): 10 s on 16 vCPUs (Intel Xeon)."]}}